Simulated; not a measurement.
{"formula": "ScP", "space_group": "Fm-3m", "property": "Seebeck coefficient against doping and temperature", "of": {"carriers": "holes"}, "method": {"name": "Boltzmann equation at a constant relaxation time, on HSE06's bands with spin–orbit coupling, as our own script fitted them to its levels and r²SCAN's", "program": "The DFT code and BoltzTraP2 26.3.1", "known_error": "In our tests on five undoped semimetals at 300 K, it had the wrong sign in two, and missed the measured coefficients by 8 to 79 μV/K, while it gave another, Fe₂VAl, a false gap of about 1 eV. In later tests with the DFT code on ScAs and WSi₂, whose bands overlap by over 1 eV, it had the right signs, and missed their small coefficients by up to 7 μV/K. Our only test on a doped crystal whose bands overlap by over 0.1 eV in r²SCAN was Cu₃SbSe₄, which is really a semiconductor, and there it missed measured coefficients by up to 370 μV/K."}, "notes": ["Each mass is that of one parabolic band with as many holes and the same conductivity or Seebeck coefficient. Those are of the holes alone, and count the undoped crystal's own among them.", "While one sign of carrier conducts, the coefficient depends on how the relaxation time changes with energy, and not on its length. The second set of values has scattering in proportion to the density of states, which in doped crystals missed measurements by more, nearly always falling short, and sometimes had the wrong sign. Among undoped semimetals it had the measured sign in CoSi, NbP, NbAs, TaAs and ScAs, but on r²SCAN's bands not in Fe₂VAl.", "Doping only moves the Fermi level in the static crystal's bands, which is crude at 10²¹ per cm³. Phonon drag and polarons are left out, and whether the crystal can be so doped or so heated isn't calculated."], "caution": "Some of these results are doubtful; see the notes after them.", "structure": {"cell": {"a": 5.318}, "sites": [["Sc", "4a", 0, 0, 0], ["P", "4b", 0.5, 0.5, 0.5]], "relaxed_in": "r²SCAN", "starting_structure": "a measured one from the Crystallography Open Database"}, "values": {"net_doping_per_cm3": [1e+18, 1e+19, 1e+20, 1e+21], "seebeck_coefficient_microvolt_per_K": {"300 K": [-5, -5, -4, 2], "600 K": [-9, -9, -8, 4], "900 K": [-13, -13, -11, 7]}, "seebeck_coefficient_with_scattering_by_density_of_states_microvolt_per_K": {"300 K": [-2, -2, -2, 1], "600 K": [-4, -4, -4, 2], "900 K": [-6, -6, -6, 1]}, "conductivity_over_relaxation_time_1e18_per_ohm_m_s": {"300 K": [130, 130, 130, 120], "600 K": [130, 130, 130, 120], "900 K": [130, 130, 130, 130]}, "undoped_seebeck_coefficient_microvolt_per_K": {"300 K": -5, "600 K": -9, "900 K": -13}, "undoped_seebeck_coefficient_with_scattering_by_density_of_states_microvolt_per_K": {"300 K": -2, "600 K": -4, "900 K": -6}, "undoped_conductivity_over_relaxation_time_1e18_per_ohm_m_s": {"300 K": 130, "600 K": 130, "900 K": 130}, "undoped_carriers_of_each_sign_per_cm3": {"300 K": 5.2e+20, "600 K": 5.4e+20, "900 K": 5.7e+20}, "fermi_level_below_the_valence_band_top_eV": {"300 K": [0.65, 0.65, 0.67, 0.89], "600 K": [0.65, 0.65, 0.67, 0.89], "900 K": [0.65, 0.65, 0.67, 0.89]}, "conductivity_mass_in_electron_masses": {"300 K": [0.25, 0.25, 0.25, 0.31], "600 K": [0.25, 0.25, 0.26, 0.31], "900 K": [0.26, 0.26, 0.26, 0.32]}, "seebeck_mass_in_electron_masses": {"300 K": [0.39, 0.39, 0.4, 0.48], "600 K": [0.4, 0.4, 0.41, 0.48], "900 K": [0.41, 0.41, 0.41, 0.47]}, "highest_power_factor_over_relaxation_time_1e10_W_per_m_K2_s": {"300 K": 0.038, "600 K": 0.21, "900 K": 0.53}, "doping_at_that_power_factor_per_cm3": {"300 K": 1e+21, "600 K": 1e+21, "900 K": 1e+21}, "seebeck_coefficient_at_that_power_factor_microvolt_per_K": {"300 K": 2, "600 K": 4, "900 K": 7}, "overlap_of_these_bands_eV": 1.06}, "ground_state": {"method": "r²SCAN", "program": "dft", "energy_above_hull_meV_per_atom": 0, "magnetic_order": "none"}, "notes_on_the_results": {"notes": ["The bands are r²SCAN's, corrected by a fit to HSE06's own levels at 64 k-points. Near the edges the fit misses a point that is left out of it by about 1 meV, on average.", "The bands have an overlap of 1.06 eV, against an overlap of 1.19 eV in r²SCAN with spin–orbit coupling. A narrow gap or an overlap can change much with the method, and these results with it.", "Within 0.3 eV of their top, the valence bands have maxima at Γ (one valley, shared by 2 bands) and at Γ (one valley, 0.09 eV lower).", "BoltzTraP2 interpolated the bands from 606 k-points that symmetry leaves distinct, and misses further points in and around the overlap by about 1 meV.", "If the real crystal has a gap, even HSE06 may leave it too narrow or closed, since the structure was relaxed without one, which can move the bonds that set it.", "The undoped crystal's own electrons and holes change the coefficient by 10 μV/K or more up to 10²¹ per cm³ at 300 K, up to 10²¹ at 600 K and up to 10²¹ at 900 K, and the second set's often at heavier doping and lower temperature too. Those values, of which some even have their sign reversed, hang on the overlap, and on giving electrons and holes the same relaxation time.", "The undoped values hang on the overlap, and the coefficient above all on the assumption that electrons and holes have the same relaxation time.", "The highest power factor is sought among the dopings of 10¹⁷ to 10²¹ per cm³ that give the coefficient the carriers' own sign, and leave the Fermi level within 0.5 eV of the overlap. At 300, 600 and 900 K it is still rising at one of those limits. At 300, 600 and 900 K its coefficient is under 100 μV/K in size, so the carriers' own conduction of heat would leave a poor thermoelectric."]}, "run_times": {"this_property": ["r²SCAN+SOC single point with band energies, 8 runs (2 atoms, 11×11×11 k-mesh): from 6 s (bands at 45 k-points) to 12 s (bands at 245 k-points) on 4 vCPUs (AMD EPYC), summing to 65 s.", "Gaussian-process model of a hybrid's correction to the bands, 3 runs: 2 s each on 4 vCPUs (AMD EPYC), summing to 6 s.", "HSE06+SOC single point with band energies, 2 runs (2 atoms, 6×6×6 k-mesh, light settings): 2.0 min (bands at 20 k-points) and 2.4 min (bands at 28 k-points) on 16 vCPUs (AMD EPYC).", "BoltzTraP2, band interpolation and Boltzmann transport (2 atoms, 6 bands, 606 irreducible k-points): 57 s on 4 vCPUs (AMD EPYC).", "BoltzTraP2, band interpolation and search for valleys (2 atoms, 6 bands, 606 irreducible k-points): 57 s on 4 vCPUs (AMD EPYC).", "Together these used 81 vCPU-minutes."]}}